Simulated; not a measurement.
{"material": "amorphous CaMgO₂ on monolayer MoS₂", "family": "amorphous insulators on monolayer channels", "design": {"channel": "MoS2", "host": "Ca", "guest": "Mg", "share": 0.5, "nitrogen": 0}, "what": "one periodic stack of amorphous CaMgO₂ and monolayer MoS₂, with two interfaces", "formula": "Ca33Mg33Mo12H8O70S24", "method": "A stack is periodic, with one perfect trigonal prismatic sheet of 12 formula units between the two faces of a film of the insulator. The film was melted and quenched alone by the learned potential PET-MAD, with every mass set to 25 u, and four hydrogens on each face, which extra anions balance (two H₂O in an oxide). Restraints kept it within 21 Å, the anions apart, and each hydrogen on an anion near its face. That potential, with D3's dispersion, laid the sheet on the film and set the stack's height. Then r²SCAN+rVV10 relaxed its atoms for up to about eight steps at Γ, and r²SCAN at one other k-point lined up the sheet and the film's middle by the potentials at their atoms. The insulator's edges are medians over 6 cells of the glass alone, which PET-MAD quenched and r²SCAN relaxed. They are from PBE0 with 1/ε∞ of exact exchange, in one snapshot of PET-MAD's zero-point and 300 K vibrations. The sheet is cut from the 2H crystal, as r²SCAN+rVV10 relaxes that. Its edges are the free sheet's in HSE06, each moved as spin–orbit coupling moves r²SCAN's. The code is our DFT code, but for the crystal, the spin–orbit shifts and the glass's ε∞, which are VASP's.", "check_against_measurements": {"summary": "This method failed its check, against 20 barriers for holes by photoemission on MoS₂ and WS₂ of one or more layers. A change of insulator was 1.31 eV off (root mean square), where 0.5 was allowed and predicting no change gives 1.28. The values were 1.0 eV off, and the worst, one each of TiO₂ and ZnO, 2.5 eV. Three changes of channel on silica were 0.95 eV off, against 0.57. Six conduction edges by internal photoemission were from 0.4 eV too low to 1.4 eV too high. These figures are from before hydrogen was tethered to the anions in the melt. The channel's gap, which the barrier for electrons subtracts, is unchecked, as are the density, the permittivity and the bonds.", "properties": {}}, "caveats": ["The barriers rest on the dipoles of the film's faces, which the potential and the assumed amount of hydrogen set, and the standard errors leave that out. The potential feels no long-range field, and nothing keeps a film unpolarised. So a stack's barriers are for the film's middle, between faces whose own can differ by 2 eV. An insulator that is grown on a sheet may meet it quite differently, and its screening of the sheet's gap isn't included.", "A stack has a gap if r²SCAN gives it over 0.3 eV at its one k-point. The others are averaged in, and the mean is unsound if they are the majority.", "By our own rule, a cell is partly crystallised if its cations' strongest Bragg peak is over half a perfect crystal's. Glassy ones have 0.15 to 0.4 of it, and some lie between.", "The hybrid's gaps of these glasses can miss those of real films by about 2 eV either way. Silica's is 9.9 eV against a measured 8.9 (Afanas'ev and Stesmans, 2000).", "The quick quench leaves defects in some films, such as molecules of water, or silicon with under four anions."], "this_stack": {"electron_barrier_ev": 3.703, "hole_barrier_ev": -0.518, "r2scan_gap_at_one_k_point_ev": 0.133}, "mean_of_all_stacks": {"electron_barrier_ev": 3.368, "hole_barrier_ev": -0.182, "percent_with_a_gap": 50.0}, "partly_crystallised": false, "strongest_bragg_peak_of_the_cations": 0.151, "closest_pair_across_without_hydrogen": {"atoms": "S–O", "angstrom": 2.79}, "hydrogens_on_no_anion": 0, "oxygens_with_two_or_more_hydrogens": 0, "quench_ps": 15.0, "structure_from_learned_potential": {"lattice_angstrom": [[11.0, 0.0, 0.0], [-5.5, 9.526, 0.0], [0.0, 0.0, 25.995]], "sites_fractional": [["Mo", 0.1585, 0.6659, 0.0582], ["S", 0.825, 0.3313, 0.9985], ["S", 0.8252, 0.3324, 0.1177], ["Mo", 0.323, 0.9963, 0.0568], ["S", 0.9903, 0.6651, 0.9982], ["S", 0.9905, 0.665, 0.1176], ["Mo", 0.1562, 0.1653, 0.0585], ["S", 0.8196, 0.8316, 0.0005], ["S", 0.8233, 0.8309, 0.1193], ["Mo", 0.3236, 0.4983, 0.0587], ["S", 0.9892, 0.1638, 0.9992], ["S", 0.9922, 0.1668, 0.1194], ["Mo", 0.4899, 0.8311, 0.0585], ["S", 0.1571, 0.4982, 0.9988], ["S", 0.1576, 0.4998, 0.1185], ["Mo", 0.4897, 0.3312, 0.0578], ["S", 0.156, 0.9988, 0.9982], ["S", 0.1574, 0.9974, 0.1169], ["Mo", 0.6556, 0.6645, 0.0592], ["S", 0.3228, 0.3317, 0.9985], ["S", 0.3241, 0.3315, 0.1182], ["Mo", 0.8247, 0.9992, 0.06], ["S", 0.4903, 0.6646, 0.9989], ["S", 0.4895, 0.6653, 0.1186], ["Mo", 0.6571, 0.1648, 0.0584], ["S", 0.3246, 0.8307, 0.9976], ["S", 0.3249, 0.8334, 0.1173], ["Mo", 0.8237, 0.4982, 0.0582], ["S", 0.4912, 0.1649, 0.9976], ["S", 0.4862, 0.1612, 0.1163], ["Mo", 0.9889, 0.8313, 0.0582], ["S", 0.6578, 0.4994, 0.9987], ["S", 0.6566, 0.4979, 0.118], ["Mo", 0.9916, 0.3312, 0.0588], ["S", 0.6581, 0.9984, 0.0003], ["S", 0.6567, 0.9989, 0.1186], ["O", 0.4613, 0.3525, 0.5252], ["O", 0.0879, 0.0114, 0.6309], ["Ca", 0.0476, 0.4169, 0.6674], ["Ca", 0.3172, 0.0829, 0.66], ["O", 0.7738, 0.1999, 0.5303], ["Ca", 0.0359, 0.8046, 0.2274], ["O", 0.7731, 0.475, 0.3549], ["Mg", 0.8479, 0.9257, 0.7634], ["Mg", 0.1128, 0.8029, 0.4192], ["O", 0.3503, 0.6236, 0.5249], ["Mg", 0.4891, 0.3074, 0.5947], ["Ca", 0.1651, 0.2153, 0.5624], ["Ca", 0.3965, 0.5146, 0.8671], ["O", 0.8047, 0.4641, 0.4967], ["Ca", 0.5929, 0.871, 0.4219], ["Mg", 0.2231, 0.6243, 0.5743], ["O", 0.5181, 0.5938, 0.7082], ["O", 0.285, 0.8329, 0.5816], ["O", 0.163, 0.3979, 0.876], ["Mg", 0.8166, 0.1463, 0.8304], ["O", 0.6284, 0.2929, 0.2167], ["Mg", 0.4066, 0.0097, 0.4113], ["O", 0.3093, 0.641, 0.3029], ["O", 0.819, 0.9344, 0.5502], ["O", 0.091, 0.6777, 0.3605], ["Ca", 0.897, 0.888, 0.4657], ["O", 0.6127, 0.1204, 0.4045], ["Ca", 0.8101, 0.0332, 0.6241], ["O", 0.5457, 0.9006, 0.5093], ["O", 0.8043, 0.3033, 0.6851], ["Mg", 0.4902, 0.9917, 0.5652], ["O", 0.6707, 0.4499, 0.6204], ["Ca", 0.5958, 0.0975, 0.6945], ["Ca", 0.1972, 0.0358, 0.3268], ["Ca", 0.7904, 0.339, 0.5922], ["O", 0.9582, 0.3371, 0.8032], ["O", 0.6944, 0.9875, 0.8793], ["O", 0.3844, 0.985, 0.3242], ["Ca", 0.7826, 0.1944, 0.2312], ["O", 0.978, 0.8708, 0.2992], ["Mg", 0.7022, 0.4127, 0.6921], ["O", 0.1736, 0.1239, 0.733], ["O", 0.8322, 0.0425, 0.4415], ["Mg", 0.1295, 0.5868, 0.2621], ["O", 0.6331, 0.8813, 0.3376], ["Mg", 0.9268, 0.6896, 0.3333], ["O", 0.2501, 0.0757, 0.2369], ["O", 0.9671, 0.3609, 0.3911], ["O", 0.0907, 0.6693, 0.7966], ["O", 0.6363, 0.6928, 0.4711], ["O", 0.7391, 0.4546, 0.7693], ["O", 0.9139, 0.7189, 0.5723], ["O", 0.3246, 0.6193, 0.8105], ["Mg", 0.1343, 0.2008, 0.6709], ["Ca", 0.5092, 0.8843, 0.8156], ["O", 0.1311, 0.7269, 0.4867], ["Ca", 0.1862, 0.4457, 0.3546], ["O", 0.1991, 0.3899, 0.7197], ["Ca", 0.6602, 0.5807, 0.3967], ["Ca", 0.749, 0.6793, 0.6445], ["O", 0.3668, 0.8122, 0.413], ["O", 0.1758, 0.3007, 0.4826], ["Ca", 0.0373, 0.9, 0.7075], ["Ca", 0.0876, 0.2115, 0.2607], ["Mg", 0.4969, 0.6715, 0.3221], ["Ca", 0.68, 0.4787, 0.2702], ["O", 0.67, 0.6619, 0.3058], ["O", 0.1959, 0.247, 0.3346], ["Mg", 0.4575, 0.1418, 0.2582], ["O", 0.865, 0.0651, 0.2727], ["Mg", 0.9699, 0.6087, 0.5304], ["Ca", 0.6798, 0.5574, 0.5341], ["O", 0.509, 0.1449, 0.608], ["Ca", 0.0668, 0.7141, 0.6323], ["Ca", 0.4024, 0.5258, 0.6284], ["Mg", 0.9745, 0.9137, 0.5727], ["Mg", 0.2898, 0.7797, 0.3431], ["O", 0.2628, 0.6134, 0.6483], ["O", 0.2099, 0.7635, 0.225], ["O", 0.9145, 0.7961, 0.7834], ["Ca", 0.9203, 0.5248, 0.4211], ["O", 0.9492, 0.8652, 0.8945], ["O", 0.5925, 0.6517, 0.5891], ["Mg", 0.3392, 0.5936, 0.7358], ["O", 0.5706, 0.9302, 0.6359], ["Mg", 0.5693, 0.7514, 0.5357], ["Mg", 0.1197, 0.5187, 0.8249], ["O", 0.66, 0.8172, 0.7875], ["O", 0.5441, 0.0154, 0.2363], ["Mg", 0.6108, 0.2725, 0.3604], ["Mg", 0.8048, 0.3185, 0.763], ["Mg", 0.3406, 0.7777, 0.4861], ["O", 0.3243, 0.2915, 0.633], ["Mg", 0.5704, 0.0088, 0.313], ["O", 0.8072, 0.8954, 0.6902], ["Ca", 0.3864, 0.3483, 0.7263], ["O", 0.9007, 0.6384, 0.6898], ["Mg", 0.7916, 0.8747, 0.8595], ["Ca", 0.6422, 0.5966, 0.7897], ["Mg", 0.263, 0.8121, 0.7595], ["O", 0.7202, 0.218, 0.3088], ["Ca", 0.2902, 0.1715, 0.4648], ["O", 0.0211, 0.2366, 0.6223], ["Ca", 0.4859, 0.193, 0.7995], ["O", 0.1089, 0.0058, 0.5182], ["O", 0.4271, 0.3792, 0.8111], ["O", 0.3972, 0.0344, 0.4944], ["Mg", 0.6033, 0.8048, 0.7113], ["Ca", 0.6096, 0.2421, 0.48], ["O", 0.2202, 0.9987, 0.4082], ["O", 0.6607, 0.129, 0.7859], ["O", 0.3348, 0.9587, 0.8126], ["O", 0.0317, 0.3824, 0.2752], ["O", 0.4899, 0.2916, 0.3065], ["Ca", 0.1212, 0.2502, 0.7952], ["Mg", 0.7437, 0.0262, 0.5088], ["Mg", 0.8945, 0.4128, 0.3174], ["Ca", 0.9682, 0.2765, 0.4711], ["Mg", 0.3679, 0.8172, 0.6559], ["Ca", 0.1015, 0.8626, 0.8388], ["O", 0.4309, 0.8122, 0.7291], ["O", 0.4972, 0.3172, 0.4147], ["O", 0.9049, 0.7319, 0.4118], ["O", 0.0213, 0.5207, 0.5854], ["Mg", 0.3936, 0.343, 0.3558], ["O", 0.2262, 0.8631, 0.6913], ["Mg", 0.9182, 0.6268, 0.7631], ["O", 0.9252, 0.057, 0.8179], ["Ca", 0.835, 0.1363, 0.3612], ["O", 0.4248, 0.529, 0.3798], ["Mg", 0.795, 0.8712, 0.2982], ["O", 0.6433, 0.6676, 0.8753], ["O", 0.5059, 0.2346, 0.7139], ["Mg", 0.2159, 0.9118, 0.5262], ["Ca", 0.3921, 0.4859, 0.4719], ["O", 0.9327, 0.5843, 0.2667], ["H", 0.2535, 0.0908, 0.2004], ["H", 0.5091, 0.94, 0.212], ["H", 0.3062, 0.8303, 0.232], ["H", 0.6156, 0.304, 0.181], ["H", 0.9672, 0.8871, 0.9302], ["H", 0.6849, 0.6399, 0.9021], ["H", 0.1032, 0.3443, 0.9037], ["H", 0.6748, 0.995, 0.9148]]}, "structure_after_r2scan": {"lattice_angstrom": [[11.0, 0.0, 0.0], [-5.5, 9.526, 0.0], [0.0, 0.0, 25.995]], "sites_fractional": [["Mo", 0.1508, 0.6376, 0.0568], ["S", 0.8169, 0.3032, 0.9969], ["S", 0.8181, 0.3041, 0.1169], ["Mo", 0.3167, 0.9686, 0.0556], ["S", 0.9833, 0.6367, 0.9962], ["S", 0.9838, 0.6371, 0.1167], ["Mo", 0.1502, 0.1365, 0.0562], ["S", 0.8151, 0.8026, 0.9971], ["S", 0.8172, 0.8029, 0.1176], ["Mo", 0.3161, 0.4698, 0.057], ["S", 0.983, 0.1365, 0.9966], ["S", 0.9854, 0.1377, 0.1172], ["Mo", 0.4829, 0.8026, 0.0567], ["S", 0.1502, 0.4708, 0.997], ["S", 0.1503, 0.4711, 0.1173], ["Mo", 0.4831, 0.3025, 0.0565], ["S", 0.1491, 0.9687, 0.996], ["S", 0.1496, 0.9685, 0.1156], ["Mo", 0.6497, 0.6372, 0.0572], ["S", 0.3172, 0.304, 0.9964], ["S", 0.3165, 0.3026, 0.1167], ["Mo", 0.818, 0.9698, 0.0575], ["S", 0.4827, 0.6357, 0.9966], ["S", 0.4825, 0.6364, 0.1172], ["Mo", 0.6502, 0.137, 0.0573], ["S", 0.3171, 0.8023, 0.9957], ["S", 0.3181, 0.804, 0.1159], ["Mo", 0.8172, 0.4705, 0.0567], ["S", 0.4846, 0.1368, 0.9961], ["S", 0.4802, 0.1329, 0.116], ["Mo", 0.982, 0.8025, 0.0561], ["S", 0.6503, 0.4706, 0.9967], ["S", 0.6503, 0.4711, 0.1164], ["Mo", 0.9843, 0.3039, 0.0569], ["S", 0.6507, 0.9701, 0.9988], ["S", 0.6504, 0.9697, 0.1174], ["O", 0.4592, 0.3569, 0.5262], ["O", 0.0934, 0.0119, 0.6319], ["Ca", 0.0582, 0.4269, 0.669], ["Ca", 0.3234, 0.0846, 0.6589], ["O", 0.7798, 0.2207, 0.5244], ["Ca", 0.0335, 0.8148, 0.226], ["O", 0.7732, 0.4852, 0.3528], ["Mg", 0.8559, 0.9278, 0.7677], ["Mg", 0.1072, 0.8129, 0.4141], ["O", 0.3497, 0.6359, 0.5195], ["Mg", 0.4949, 0.3151, 0.5961], ["Ca", 0.1746, 0.2312, 0.562], ["Ca", 0.4019, 0.504, 0.8739], ["O", 0.7992, 0.4817, 0.4918], ["Ca", 0.5951, 0.8829, 0.4229], ["Mg", 0.2255, 0.633, 0.5712], ["O", 0.5268, 0.5985, 0.7143], ["O", 0.2813, 0.8423, 0.5762], ["O", 0.1669, 0.3852, 0.8807], ["Mg", 0.8157, 0.1446, 0.8317], ["O", 0.6206, 0.289, 0.2146], ["Mg", 0.4021, 0.019, 0.4106], ["O", 0.3143, 0.657, 0.2988], ["O", 0.8155, 0.9436, 0.5543], ["O", 0.09, 0.6848, 0.3552], ["Ca", 0.8914, 0.8906, 0.4664], ["O", 0.6065, 0.1221, 0.399], ["Ca", 0.8126, 0.0341, 0.6308], ["O", 0.5475, 0.9142, 0.51], ["O", 0.8152, 0.3141, 0.6878], ["Mg", 0.4735, 0.0051, 0.557], ["O", 0.6773, 0.4575, 0.621], ["Ca", 0.6059, 0.1123, 0.6963], ["Ca", 0.1954, 0.0484, 0.3256], ["Ca", 0.7969, 0.3442, 0.5924], ["O", 0.9601, 0.3386, 0.8095], ["O", 0.6936, 0.9903, 0.882], ["O", 0.378, 0.9922, 0.321], ["Ca", 0.7773, 0.1935, 0.2326], ["O", 0.9793, 0.8808, 0.2967], ["Mg", 0.7156, 0.4265, 0.6931], ["O", 0.1725, 0.1284, 0.7347], ["O", 0.8329, 0.0513, 0.4425], ["Mg", 0.1285, 0.599, 0.2606], ["O", 0.6387, 0.8939, 0.3377], ["Mg", 0.9214, 0.6974, 0.3303], ["O", 0.2454, 0.0785, 0.2332], ["O", 0.9689, 0.3716, 0.3892], ["O", 0.0966, 0.6697, 0.8006], ["O", 0.6378, 0.7027, 0.4718], ["O", 0.7466, 0.4608, 0.7709], ["O", 0.9146, 0.7297, 0.5707], ["O", 0.3353, 0.6208, 0.8248], ["Mg", 0.1359, 0.1956, 0.6702], ["Ca", 0.5037, 0.8784, 0.8205], ["O", 0.123, 0.7346, 0.4813], ["Ca", 0.1898, 0.462, 0.3532], ["O", 0.2099, 0.4072, 0.7251], ["Ca", 0.6625, 0.5903, 0.3977], ["Ca", 0.7528, 0.6872, 0.6443], ["O", 0.3682, 0.8237, 0.4106], ["O", 0.1802, 0.3129, 0.4823], ["Ca", 0.0411, 0.9023, 0.7089], ["Ca", 0.0907, 0.2263, 0.2604], ["Mg", 0.5015, 0.6851, 0.3207], ["Ca", 0.6779, 0.4819, 0.269], ["O", 0.6712, 0.6706, 0.3012], ["O", 0.1952, 0.2597, 0.3343], ["Mg", 0.4507, 0.1379, 0.2586], ["O", 0.8703, 0.0743, 0.2702], ["Mg", 0.9664, 0.6166, 0.5282], ["Ca", 0.6778, 0.5665, 0.5352], ["O", 0.5192, 0.1507, 0.6077], ["Ca", 0.0738, 0.7246, 0.6304], ["Ca", 0.404, 0.5333, 0.6369], ["Mg", 0.9761, 0.9255, 0.5731], ["Mg", 0.2911, 0.7905, 0.3411], ["O", 0.2619, 0.6207, 0.6432], ["O", 0.2002, 0.7606, 0.2139], ["O", 0.9216, 0.7976, 0.7877], ["Ca", 0.9244, 0.5376, 0.4194], ["O", 0.9592, 0.8954, 0.9021], ["O", 0.585, 0.6555, 0.5906], ["Mg", 0.3548, 0.5945, 0.751], ["O", 0.5816, 0.9241, 0.6544], ["Mg", 0.5646, 0.7585, 0.5363], ["Mg", 0.1259, 0.519, 0.8301], ["O", 0.6664, 0.8233, 0.7928], ["O", 0.5455, 0.0157, 0.2384], ["Mg", 0.6118, 0.2846, 0.359], ["Mg", 0.8124, 0.3253, 0.7663], ["Mg", 0.3364, 0.787, 0.4833], ["O", 0.3291, 0.2968, 0.6355], ["Mg", 0.5715, 0.0262, 0.3205], ["O", 0.818, 0.8961, 0.6946], ["Ca", 0.3887, 0.3487, 0.728], ["O", 0.9082, 0.647, 0.6906], ["Mg", 0.7874, 0.8743, 0.8625], ["Ca", 0.6491, 0.5994, 0.7919], ["Mg", 0.2622, 0.8172, 0.7618], ["O", 0.7248, 0.2309, 0.3084], ["Ca", 0.2868, 0.1806, 0.4634], ["O", 0.0249, 0.2408, 0.6248], ["Ca", 0.4883, 0.1949, 0.8009], ["O", 0.1052, 0.0182, 0.5171], ["O", 0.4335, 0.3822, 0.8134], ["O", 0.3921, 0.044, 0.4916], ["Mg", 0.6078, 0.8139, 0.7151], ["Ca", 0.6126, 0.2567, 0.4775], ["O", 0.2173, 0.0089, 0.4061], ["O", 0.6633, 0.1336, 0.7872], ["O", 0.3315, 0.9614, 0.8164], ["O", 0.0355, 0.3957, 0.2739], ["O", 0.4857, 0.2957, 0.3047], ["Ca", 0.1239, 0.2519, 0.7963], ["Mg", 0.7475, 0.04, 0.5115], ["Mg", 0.8973, 0.4231, 0.3169], ["Ca", 0.9733, 0.2873, 0.4696], ["Mg", 0.3743, 0.8148, 0.663], ["Ca", 0.1013, 0.8627, 0.8429], ["O", 0.4191, 0.7945, 0.7377], ["O", 0.4968, 0.326, 0.4133], ["O", 0.9028, 0.7446, 0.4072], ["O", 0.0214, 0.5293, 0.5818], ["Mg", 0.3942, 0.3541, 0.3543], ["O", 0.2344, 0.869, 0.6925], ["Mg", 0.9269, 0.6311, 0.7643], ["O", 0.93, 0.0591, 0.8231], ["Ca", 0.8413, 0.1456, 0.3613], ["O", 0.4281, 0.5413, 0.3777], ["Mg", 0.7961, 0.8808, 0.2969], ["O", 0.6526, 0.6659, 0.8808], ["O", 0.5078, 0.2386, 0.7152], ["Mg", 0.2048, 0.9163, 0.5218], ["Ca", 0.3944, 0.497, 0.4708], ["O", 0.9299, 0.5939, 0.2628], ["H", 0.2598, 0.1154, 0.1989], ["H", 0.5034, 0.916, 0.2337], ["H", 0.2969, 0.8295, 0.2201], ["H", 0.6012, 0.2999, 0.1796], ["H", 0.0074, 0.9961, 0.9065], ["H", 0.6981, 0.6361, 0.9052], ["H", 0.087, 0.3148, 0.8992], ["H", 0.6709, 0.0027, 0.9165]]}, "definitions": "The barrier for holes is the channel's valence edge less the insulator's, and that for electrons is the insulator's conduction edge less the channel's. By our own rule, the glass's valence edge passes over one filled level for every 20 anions, which in oxides usually puts it 0.2 to 0.7 eV under the highest, and with nitrogen can put it further. Its conduction edge passes over up to as many empty levels that are spread over fewer than ten atoms.", "run_times": ["r²SCAN and HSE06 on the channel in our DFT code, 2 runs (3 to 12 atoms): 8 to 30 s each on 16 vCPUs (AMD EPYC, Intel Xeon).", "melt, quench and vibrations of the glass with PET-MAD, 6 runs (120 atoms): 2,224 to 3,639 s each on 4 vCPUs (AMD EPYC).", "r²SCAN relaxation of the glass in our DFT code, 6 runs (120 atoms): 100 to 439 s each on 16 vCPUs (AMD EPYC, Intel Xeon).", "levels of the glass in our DFT code, once with HSE06 and twice with dielectric-dependent PBE0, 6 runs (120 atoms): 294 to 620 s each on 16 vCPUs (AMD EPYC).", "melt and quench of the film with PET-MAD, 16 runs (144 atoms): 1,894 to 3,994 s each on 4 vCPUs (AMD EPYC).", "relaxation of the sheet on the film with PET-MAD and D3, 16 runs (180 atoms): 524 to 746 s each on 4 vCPUs (AMD EPYC).", "r²SCAN+rVV10 relaxation of the stack in our DFT code, 16 runs (180 atoms): 77 to 166 s each on 16 vCPUs (AMD EPYC)."]}